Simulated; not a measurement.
{"formula": "Fe2IrPt2", "space_group": "Immm", "property": "Bader charges", "method": {"name": "r²SCAN, with Bader's analysis of the density", "program": "our DFT code", "known_error": "In our tests on over 100 crystals, our DFT code's and VASP's mean charges of an element differed by 0.01 e in the median, and by about 0.3 e at most, in perchlorates, where our DFT code's match a calculation with all the electrons."}, "notes": ["A Bader charge is not an oxidation state: in a salt it's usually smaller, and in an alloy it also counts how the atoms share the space.", "Our own script averages the atoms' charges, and gives any maximum of the density on a bond between two like atoms of a non-metal or metalloid to those atoms.", "Electrons between the atoms, as in an electride, count as an atom's unless the density has a maximum there.", "The values leave out spin–orbit coupling.", "The remaining notes are on the crystal's structure and ground state.", "r²SCAN puts the magnetic metals Cr, Fe and Co too low in energy beside many of their compounds, so one that has been made can seem unstable, most of all where that element is among its competing phases.", "r²SCAN can give a metal moments that are too large, or that the real one lacks, and can choose the wrong order."], "values": {"mean_charges_e": {"Fe": 0.85, "Ir": -0.71, "Pt": -0.5}, "mean_basin_volumes_Å3": {"Fe": 9.6, "Ir": 17.4, "Pt": 16.9}}, "structure": {"cell": {"a": 2.786, "b": 3.558, "c": 14.169}, "sites": [["Fe", "4i", 0, 0, 0.4027], ["Ir", "2a", 0, 0, 0], ["Pt", "4i", 0, 0, 0.1918]], "relaxed_in": "r²SCAN", "starting_structure": "a calculated one from the Alexandria database"}, "ground_state": {"method": "r²SCAN", "program": "our DFT code", "energy_above_hull_meV_per_atom": 56, "magnetic_order": "antiferromagnetic"}, "run_times": {"this_property": ["Our DFT code, r²SCAN single point with Bader charges (10 atoms, 630 k-points, spin-polarised): 87 s on 16 vCPUs (Intel Xeon)."]}}